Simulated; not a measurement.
{"formula": "Na2CeCoF8", "space_group": "P2/m", "property": "orbital make-up of the electronic states", "method": {"name": "r²SCAN+U (U = 1 eV on Ce and 2.3 eV on Co), with Löwdin's projections of the states", "program": "dft", "known_error": "We haven't tested it with a U on an f shell, and without a U another choice of orbitals often changes a share by 10 to 60% of itself, and typically moves a centre by 0.1 eV, or by 0.3 for an early metal's d and 0.7 for a metal's p."}, "notes": ["The DFT code projects the states on free atoms' orbitals, made orthogonal by Löwdin's method, and our own script averages over energy, so counts and shares are approximate.", "A shell's centre is the mean energy of the middle 80% of its filled states, over all its element's atoms, and its marks are the means around their 10% and 90% points. Its count includes its share of the bonds, so a formally empty shell has one too.", "What a shell has below the lowest energy that is counted, as in the 2s bands of N, O and F, is left out, so its count can be short.", "Energies are from the valence-band top, and states are counted down to −12 eV. A shell may have gaps between its marks, so its centre is a mean and needn't be a level. Weight in a distant band can pull a mark far out, and the centre too.", "The U lowers the filled states of the shell that it acts on and raises the empty ones, so these figures depend on its size.", "The shares of the highest filled and the lowest empty state are means over any states that are degenerate with them. Those within 0.3 eV can differ, since a flatter band nearby can outweigh that state.", "The rest of the states lies in shells that aren't named, such as most elements' outer s, or in no orbital, as between the atoms. Most metals' empty p shells aren't projected on, so their neighbours' counts and shares take in part of that weight.", "The d shell of Ce is wide enough to take in part of the neighbours' states, so its weight in the filled states can be too high.", "These states are calculated without spin–orbit coupling, which would split Ce 4f.", "The remaining notes are on the crystal's structure and ground state.", "In our tests on five chlorides and bromides, the gap in r²SCAN with a U was up to 1.5 eV too narrow. We have tested no fluoride, whose gap may be several eV too narrow.", "r²SCAN+U can choose the wrong magnetic order, or give one to a crystal that really has none."], "caution": "The crystal's structure or ground state is in some doubt; see the notes after the results.", "values": {"filled_shells": {"Ce 5d": {"electrons_per_atom": 1.1, "centre_eV": -4.87, "lower_mark_eV": -5.4, "upper_mark_eV": -3.6}, "Ce 4f": {"electrons_per_atom": 0.8, "centre_eV": -3.43, "lower_mark_eV": -4.6, "upper_mark_eV": -1.9}, "Co 3d": {"electrons_per_atom": 7.1, "centre_eV": -2.09, "lower_mark_eV": -4.6, "upper_mark_eV": -0.1}, "F 2p": {"electrons_per_atom": 5.6, "centre_eV": -3.34, "lower_mark_eV": -4.9, "upper_mark_eV": -1.5}}, "shares_within_0.3_eV_of_the_valence_band_top_percent": {"Co 3d": 79, "F 2p": 21}, "shares_within_0.3_eV_of_the_conduction_band_bottom_percent": {"Ce 4f": 96, "F 2p": 4, "the rest": 1}, "shares_of_the_highest_filled_state_percent": {"Co 3d": 79, "F 2p": 20}, "shares_of_the_lowest_empty_state_percent": {"Ce 4f": 99, "the rest": 1}}, "structure": {"cell": {"a": 3.86, "b": 7.381, "c": 5.412, "beta": 93}, "sites": [["Na", "2i", 0, 0.2784, 0], ["Ce", "1g", 0.5, 0, 0.5], ["Co", "1h", 0.5, 0.5, 0.5], ["F", "2m", 0.0049, 0, 0.261], ["F", "2n", 0.0723, 0.5, 0.2788], ["F", "4o", 0.4682, 0.2453, 0.7322]], "relaxed_in": "r²SCAN+U (U = 1 eV on Ce and 2.3 eV on Co)", "starting_structure": "a calculated one from the Alexandria database"}, "ground_state": {"method": "r²SCAN+U", "program": "dft", "energy_above_hull_meV_per_atom": 80, "magnetic_order": "antiferromagnetic"}, "notes_on_the_results": {"notes": ["The remaining notes are on the crystal's structure and ground state.", "The electrons with a U may settle in several states, and this is the lowest that a search found in this cell."]}, "run_times": {"this_property": ["r²SCAN+U single point with density of states (24 atoms, 100 k-points, 648-point k-mesh for the density of states, spin-polarised): 2.0 min on 16 vCPUs (Intel Xeon)."]}}